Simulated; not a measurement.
{"formula": "Nd3Ni13B2", "space_group": "P6/mmm", "property": "formation and cohesive energy", "units": {"formation energy": "eV per atom"}, "notes": ["The measured volume is a single paper's, mostly at room temperature, and other papers' can differ from it by 1 or 2%.", "These energies are for 0 K, without zero-point motion, and without spin–orbit coupling unless their method names it.", "The starting structure is a measured one from the Crystallography Open Database, with 18 atoms in the primitive cell.", "Our PAW files hold the 4f electrons of Nd in the core, as those of a trivalent ion, so its 4f moments and levels are left out unless a method treats that shell by name.", "Each ground state has the lowest of a few collinear magnetic orders, which needn't be the real crystal's.", "A method without structure_from relaxed the crystal itself. Its time sums all of its runs on this crystal, with any search of magnetic orders. A method with structure_from starts from that ground state, whose runs its time leaves out, and so does one with relaxed_again_from, which then relaxes the crystal by its own method. Runs on elements and free atoms, which many crystals share, are mostly left out too. Machines differ, so like runs' times can differ severalfold. K-points are counted before symmetry."], "notes_on_several_methods": [{"methods": ["B3LYP", "HSE06", "HSE06+D3", "HSEsol", "PBE0", "r²SCAN0", "r²SCANh"], "note": "Elemental Ni's magnetic order and energy are in doubt, since its d orbitals have several states. In our tests in HSE06, a ferromagnet of lower symmetry lay 0.05 eV per atom below the cubic one that was compared."}], "calculated": {"the local density approximation": [{"method": "LDA", "program": "our DFT code", "notes": ["Its PAW files were made for PBE, and in tests two programs' LDA formation energies typically differed by 0.01 eV per atom, and by 0.02 in oxides."], "values": {"formation energy": -0.391}, "volume_above_measured_percent": -5.9, "magnetic_order": "ferromagnetic, undecided", "vCPU_hours": 3.5, "longest_run": "Our DFT code, LDA single point (36 atoms, 128 k-points, spin-polarised, light settings): 3.8 min on 16 vCPUs (Intel Xeon)"}], "GGAs": [{"method": "AM05", "program": "VASP 6.6.1", "values": {"formation energy": -0.377}, "volume_above_measured_percent": -3.1, "magnetic_order": "ferromagnetic, undecided"}, {"method": "BLYP", "program": "our DFT code", "values": {"formation energy": -0.385}, "volume_above_measured_percent": 6.8, "magnetic_order": "antiferromagnetic, undecided", "vCPU_hours": 3.3, "longest_run": "Our DFT code, BLYP single point with band energies (36 atoms, 300 k-points, bands at 66 k-points, spin-polarised): 2.9 min on 16 vCPUs (Intel Xeon)"}, {"method": "PBE", "program": "our DFT code", "values": {"formation energy": -0.367}, "volume_above_measured_percent": 1.7, "magnetic_order": "antiferromagnetic, undecided", "vCPU_hours": 6.0, "longest_run": "Our DFT code, PBE single point (36 atoms, 96 k-points, spin-polarised, light settings): 5.5 min on 16 vCPUs (Intel Xeon)"}, {"method": "PBEsol", "program": "our DFT code", "values": {"formation energy": -0.377}, "volume_above_measured_percent": -2.8, "magnetic_order": "antiferromagnetic, undecided", "vCPU_hours": 3.1, "longest_run": "Our DFT code, PBEsol single point (36 atoms, 96 k-points, spin-polarised, light settings): 4.3 min on 16 vCPUs (Intel Xeon)"}, {"method": "revPBE", "program": "our DFT code", "values": {"formation energy": -0.361}, "volume_above_measured_percent": 3.8, "magnetic_order": "antiferromagnetic, undecided", "vCPU_hours": 8.1, "longest_run": "Our DFT code, revPBE single point (36 atoms, 96 k-points, spin-polarised, light settings): 8.8 min on 16 vCPUs (Intel Xeon)"}, {"method": "RPBE", "program": "our DFT code", "values": {"formation energy": -0.358}, "volume_above_measured_percent": 4.7, "magnetic_order": "antiferromagnetic, undecided", "vCPU_hours": 9.9, "longest_run": "Our DFT code, RPBE single point (18 atoms, 196 k-points, spin-polarised, light settings): 7.2 min on 16 vCPUs (Intel Xeon)"}], "GGAs with dispersion forces": [{"method": "BEEF-vdW", "program": "VASP 6.6.1", "values": {"formation energy": -0.371}, "volume_above_measured_percent": 3.6, "magnetic_order": "ferromagnetic, undecided"}, {"method": "optB86b-vdW", "program": "VASP 6.6.1", "values": {"formation energy": -0.389}, "volume_above_measured_percent": -0.7, "magnetic_order": "ferromagnetic, undecided"}, {"method": "optB88-vdW", "program": "VASP 6.6.1", "values": {"formation energy": -0.397}, "volume_above_measured_percent": 1.2, "magnetic_order": "ferromagnetic, undecided"}, {"method": "PBE+D3", "program": "our DFT code", "values": {"formation energy": -0.369}, "volume_above_measured_percent": -1.7, "magnetic_order": "antiferromagnetic, undecided", "vCPU_hours": 3.1, "longest_run": "Our DFT code, PBE+D3 single point (36 atoms, 96 k-points, spin-polarised, light settings): 2.7 min on 16 vCPUs (AMD EPYC)"}, {"method": "rev-vdW-DF2", "program": "VASP 6.6.1", "values": {"formation energy": -0.394}, "volume_above_measured_percent": -0.4, "magnetic_order": "ferromagnetic, undecided"}, {"method": "revPBE+D3", "program": "our DFT code", "values": {"formation energy": -0.353}, "volume_above_measured_percent": -2.8, "magnetic_order": "antiferromagnetic, undecided", "vCPU_hours": 3.2, "longest_run": "Our DFT code, revPBE+D3 single point with band energies (36 atoms, 300 k-points, bands at 66 k-points, spin-polarised): 2.8 min on 16 vCPUs (Intel Xeon)"}, {"method": "rVV10", "program": "VASP 6.6.1", "values": {"formation energy": -0.358}, "volume_above_measured_percent": 3.3, "magnetic_order": "ferromagnetic, undecided"}, {"method": "vdW-DF-cx", "program": "VASP 6.6.1", "values": {"formation energy": -0.39}, "volume_above_measured_percent": -2.1, "magnetic_order": "ferromagnetic, undecided"}, {"method": "vdW-DF2", "program": "VASP 6.6.1", "values": {"formation energy": -0.382}, "volume_above_measured_percent": 9.8, "magnetic_order": "ferromagnetic, undecided"}, {"method": "vdW-DF3-opt2", "program": "VASP 6.6.1", "values": {"formation energy": -0.396}, "volume_above_measured_percent": -0.7, "magnetic_order": "ferromagnetic, undecided"}], "meta-GGAs": [{"method": "LAK", "program": "VASP 6.6.1", "values": {"formation energy": -0.254}, "volume_above_measured_percent": 5.6, "magnetic_order": "antiferromagnetic"}, {"method": "MS2", "program": "VASP 6.6.1", "notes": ["In our tests on magnetic metals, MS2's runs in VASP on one structure settled in states up to 0.17 eV per atom apart."], "values": {"formation energy": -0.292}, "volume_above_measured_percent": -3.0, "magnetic_order": "antiferromagnetic, undecided"}, {"method": "revTPSS", "program": "VASP 6.6.1", "notes": ["In our tests this functional took one or more elements, which it isn't run on, to energies that seem too low by over 0.1 eV per atom. A compound could do the same."], "values": {"formation energy": -0.347}, "volume_above_measured_percent": -3.2, "magnetic_order": "ferromagnetic, undecided"}, {"method": "r²SCAN", "program": "our DFT code", "values": {"formation energy": -0.344}, "volume_above_measured_percent": -1.1, "magnetic_order": "antiferromagnetic, undecided", "vCPU_hours": 7.6, "longest_run": "Our DFT code, r²SCAN single point (18 atoms, 196 k-points, spin-polarised, light settings): 10 min on 16 vCPUs (Intel Xeon)"}, {"method": "r²SCAN", "program": "VASP 6.6.1", "values": {"formation energy": -0.347}, "volume_above_measured_percent": -1.2, "magnetic_order": "antiferromagnetic, undecided"}, {"method": "r²SCAN+D3", "program": "our DFT code", "values": {"formation energy": -0.345}, "volume_above_measured_percent": -2.6, "magnetic_order": "antiferromagnetic, undecided", "vCPU_hours": 7.8, "longest_run": "Our DFT code, r²SCAN+D3 single point (18 atoms, 196 k-points, spin-polarised, light settings): 4.2 min on 16 vCPUs (Intel Xeon)"}, {"method": "r²SCAN+D4", "program": "our DFT code", "values": {"formation energy": -0.343}, "volume_above_measured_percent": -2.0, "magnetic_order": "antiferromagnetic, undecided", "vCPU_hours": 6.1, "longest_run": "Our DFT code, r²SCAN+D4 single point (36 atoms, 96 k-points, spin-polarised, light settings): 3.5 min on 16 vCPUs (Intel Xeon)"}, {"method": "r²SCAN+rVV10", "program": "our DFT code", "values": {"formation energy": -0.345}, "volume_above_measured_percent": -2.2, "magnetic_order": "antiferromagnetic, undecided", "vCPU_hours": 5.9, "longest_run": "Our DFT code, r²SCAN+rVV10 single point (18 atoms, 196 k-points, spin-polarised, light settings): 2.2 min on 16 vCPUs (AMD EPYC)"}], "hybrid functionals": [{"method": "B3LYP", "program": "our DFT code", "values": {"formation energy": -0.399}, "volume_above_measured_percent": 4.4, "magnetic_order": "ferromagnetic, undecided", "vCPU_hours": 67, "longest_run": "Our DFT code, B3LYP relaxation (36 atoms, 25 k-points, spin-polarised, 7 steps): 61 min on 32 vCPUs (AMD EPYC)"}, {"method": "HSE06", "program": "our DFT code", "values": {"formation energy": -0.339}, "volume_above_measured_percent": 0.6, "magnetic_order": "antiferromagnetic, undecided", "vCPU_hours": 43, "longest_run": "Our DFT code, HSE06 relaxation (36 atoms, 25 k-points, spin-polarised, 5 steps): 32 min on 32 vCPUs (AMD EPYC)", "notes_on_the_results": {"notes": ["Its formation energy is from double hcp Nd (space group P6_3/mmc), fcc Ni (space group Fm-3m, antiferromagnetic in the lowest state that our search found in HSE06, unlike the real metal) and α-rhombohedral B (space group R-3m)."]}}, {"method": "HSE06+D3", "program": "our DFT code", "values": {"formation energy": -0.378}, "volume_above_measured_percent": -4.3, "magnetic_order": "antiferromagnetic, undecided", "vCPU_hours": 37, "longest_run": "Our DFT code, HSE06+D3 relaxation (36 atoms, 16 k-points, spin-polarised, 6 steps): 28 min on 32 vCPUs (Intel Xeon)"}, {"method": "HSEsol", "program": "our DFT code", "values": {"formation energy": -0.367}, "volume_above_measured_percent": -2.9, "magnetic_order": "antiferromagnetic, undecided", "vCPU_hours": 43, "longest_run": "Our DFT code, HSEsol relaxation (36 atoms, 25 k-points, spin-polarised, 8 steps): 33 min on 32 vCPUs (AMD EPYC)"}, {"method": "PBE0", "program": "our DFT code", "values": {"formation energy": -0.349}, "volume_above_measured_percent": 0.6, "magnetic_order": "ferrimagnetic, undecided", "vCPU_hours": 60, "longest_run": "Our DFT code, PBE0 relaxation (36 atoms, 25 k-points, spin-polarised, 7 steps): 38 min on 32 vCPUs (AMD EPYC)", "notes_on_the_results": {"notes": ["Its formation energy is from double hcp Nd (space group P6_3/mmc), fcc Ni (space group Fm-3m, antiferromagnetic in the lowest state that our search found in PBE0, unlike the real metal) and α-rhombohedral B (space group R-3m)."]}}, {"method": "r²SCAN0", "program": "our DFT code", "values": {"formation energy": -0.296}, "volume_above_measured_percent": 2.3, "magnetic_order": "ferrimagnetic", "vCPU_hours": 90, "longest_run": "Our DFT code, r²SCAN0 relaxation (36 atoms, 25 k-points, spin-polarised, 7 steps): 56 min on 32 vCPUs (AMD EPYC)", "notes_on_the_results": {"notes": ["Its formation energy is from double hcp Nd (space group P6_3/mmc), fcc Ni (space group Fm-3m, antiferromagnetic in the lowest state that our search found in r²SCAN0, unlike the real metal) and α-rhombohedral B (space group R-3m)."]}}, {"method": "r²SCANh", "program": "our DFT code", "values": {"formation energy": -0.341}, "volume_above_measured_percent": -0.6, "magnetic_order": "antiferromagnetic, undecided", "vCPU_hours": 135, "longest_run": "Our DFT code, r²SCANh relaxation (36 atoms, 25 k-points, spin-polarised, 6 steps): 76 min on 32 vCPUs (AMD EPYC)"}]}, "without_a_value": [{"methods": ["SCAN in VASP"], "why": "Our set-up doesn't run it."}, {"methods": ["PBE+U in our DFT code"], "why": "Our set-up doesn't run it: PBE+U's Hubbard U and elements' energies were fitted to oxides, and don't hold in an alloy."}, {"methods": ["OFR2 in VASP"], "why": "Our set-up doesn't run it."}]}